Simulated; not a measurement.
{"conductor": "Pt2Si (space group I4/mmm)", "space_group": "I4/mmm (139)", "shape": "a free-standing (112) film", "atoms_in_the_bare_cut's_repeat": "Pt4Si2", "nominal_thickness_nm_at_r²SCAN's_lattice": 0.41, "series": ["The (112) films of Pt2Si (space group I4/mmm)"], "about": "The ballistic conductance counts the channels that are open along the current, with the atoms at rest. It's the most that this perfect periodic structure could pass, with ideal contacts, and isn't a resistivity: a real line conducts far less once it's longer than a mean free path, and roughness can scatter its surface's states most.", "method": "Plane-wave PAW DFT in VASP, in r²SCAN, PBEsol, RPBE and PBEsol+SOC, at 450 eV, with the datasets Si and Pt, about 15 Å of vacuum and no dipole correction. The structure is r²SCAN's, and in PBEsol and RPBE it's scaled evenly to that method's own bulk volume, without being relaxed again. PBEsol+SOC adds spin–orbit coupling to PBEsol's converged potential, without further self-consistency. The self-consistent run, which gives the work function, has a Gaussian smearing of 0.06 eV, and k-points that span 60 Å or more. In its fixed potential we took the bands and their slopes at 267 k-points in r²SCAN, on a mesh that is 2 times as fine near the Fermi level. Our own script then continued each level linearly across its cell of that mesh, found the chemical potential at 300 K, and averaged the number of open channels over the electrons' energies. The bulk's values are calculated likewise, along the same direction. The nominal thickness is that of a layer that holds the conductor's atoms at the bulk's mean volume for an atom. The excess energy is at 0 K, over as much of the bulk crystal as its atoms make. 1 fΩ m² is 10⁻¹⁵ Ω m², and one quantum is 77.5 µS.", "structure_found_by": "It's a flat cut through the crystal. It keeps r²SCAN's bulk lattice along its plane, in the shortest repeat. PBEsol relaxed all its atoms, both as cut and from a shaken start with no symmetry. The shaken one ended no lower, to within 4 meV, so r²SCAN then relaxed the other. Longer repeats and other packings weren't searched, so it needn't be the lowest form, and a real film might reconstruct or break up. r²SCAN's relaxation has 0.1 eV of smearing, and k-points that span 40 Å or more. With those it also tried a start with parallel moments and one with mixed signs. No moment of 0.1 μB stayed that lowers the cell by 3 meV, so the final runs start with no spin.", "tests": "Our sums gave free electrons' exact conductance within 1% in one, two and three dimensions, but they can miscount at a node or a small gap, usually upwards, unless the mesh there is very fine. Several metals' bulk conductances are within about 1% of those that a second code, our DFT code, gave by another method, and CoSi's and CuAl2's within 3%. A finer mesh moved most tested bulks' by at most about 1%. In seven films, of Cu, Ru, Mo, NiAl, MoP, CoSi and NbAs, a cutoff of 600 eV, 5 Å more vacuum, denser k-points or a finer mesh for the bands moved r²SCAN's conductance by at most 1.1%, its excess energy by 0.4% and its work function by 0.03 eV (0.7%). ", "lab_check": "The conductance hasn't been checked against measurements. The work functions missed our check, on 24 clean faces of ten elements, in films of 1.5 nm or more, against Derry, Kern and Worth's recommended values (as arXiv:1902.07811 quotes them). On average r²SCAN's were 0.28 eV (5.9%) off, PBEsol's 0.20 eV (4.2%) and RPBE's 0.41 eV (8.7%), mostly too low, where our mark was 5%. Their changes between faces were 38 to 43% off, against a mark of 35%, though about 89% had the right sign.", "results": {"r²SCAN": {"ballistic_conductance_along": {"[11-1]": {"in_quanta_of_2e2_over_h_per_nm_of_width": 5.69, "per_area_of_the_cross_section_per_fOhm_m2": 1.08, "the_bulk's_per_fOhm_m2": 0.804, "over_the_bulk's": 1.35, "quanta_with_the_chemical_potential_shifted_by_eV": {"-0.2": 5.67, "-0.1": 5.46, "+0.1": 5.9, "+0.2": 5.77}, "conductivity_over_the_bulk's_if_all_states_had_one_lifetime": 0.966}, "[1-10]": {"in_quanta_of_2e2_over_h_per_nm_of_width": 3.41, "per_area_of_the_cross_section_per_fOhm_m2": 0.648, "the_bulk's_per_fOhm_m2": 0.539, "over_the_bulk's": 1.2, "quanta_with_the_chemical_potential_shifted_by_eV": {"-0.2": 3.3, "-0.1": 3.27, "+0.1": 3.42, "+0.2": 3.29}, "conductivity_over_the_bulk's_if_all_states_had_one_lifetime": 0.698}}, "density_of_states_at_the_chemical_potential_per_eV_and_atom_of_the_conductor": 0.439, "the_bulk's_density_of_states": 0.236, "work_function_eV": 5.46, "excess_energy_eV_per_atom": 0.771, "excess_energy_per_nominal_surface_J_m2": 1.63}, "PBEsol": {"lengths_scaled_by": 0.9962, "ballistic_conductance_along": {"[11-1]": {"in_quanta_of_2e2_over_h_per_nm_of_width": 5.93, "per_area_of_the_cross_section_per_fOhm_m2": 1.13, "the_bulk's_per_fOhm_m2": 0.813, "over_the_bulk's": 1.39, "quanta_with_the_chemical_potential_shifted_by_eV": {"-0.2": 5.65, "-0.1": 5.68, "+0.1": 6.03, "+0.2": 5.83}, "conductivity_over_the_bulk's_if_all_states_had_one_lifetime": 0.989}, "[1-10]": {"in_quanta_of_2e2_over_h_per_nm_of_width": 3.5, "per_area_of_the_cross_section_per_fOhm_m2": 0.668, "the_bulk's_per_fOhm_m2": 0.541, "over_the_bulk's": 1.23, "quanta_with_the_chemical_potential_shifted_by_eV": {"-0.2": 3.25, "-0.1": 3.34, "+0.1": 3.44, "+0.2": 3.36}, "conductivity_over_the_bulk's_if_all_states_had_one_lifetime": 0.693}}, "density_of_states_at_the_chemical_potential_per_eV_and_atom_of_the_conductor": 0.482, "the_bulk's_density_of_states": 0.248, "work_function_eV": 5.49, "excess_energy_eV_per_atom": 0.823, "excess_energy_per_nominal_surface_J_m2": 1.75}, "RPBE": {"lengths_scaled_by": 1.0118, "ballistic_conductance_along": {"[11-1]": {"in_quanta_of_2e2_over_h_per_nm_of_width": 5.77, "per_area_of_the_cross_section_per_fOhm_m2": 1.08, "the_bulk's_per_fOhm_m2": 0.784, "over_the_bulk's": 1.38, "quanta_with_the_chemical_potential_shifted_by_eV": {"-0.2": 6.05, "-0.1": 5.73, "+0.1": 5.93, "+0.2": 5.77}, "conductivity_over_the_bulk's_if_all_states_had_one_lifetime": 1.01}, "[1-10]": {"in_quanta_of_2e2_over_h_per_nm_of_width": 3.45, "per_area_of_the_cross_section_per_fOhm_m2": 0.648, "the_bulk's_per_fOhm_m2": 0.533, "over_the_bulk's": 1.22, "quanta_with_the_chemical_potential_shifted_by_eV": {"-0.2": 3.47, "-0.1": 3.38, "+0.1": 3.43, "+0.2": 3.33}, "conductivity_over_the_bulk's_if_all_states_had_one_lifetime": 0.713}}, "density_of_states_at_the_chemical_potential_per_eV_and_atom_of_the_conductor": 0.483, "the_bulk's_density_of_states": 0.258, "work_function_eV": 5.24, "excess_energy_eV_per_atom": 0.603, "excess_energy_per_nominal_surface_J_m2": 1.24}, "PBEsol+SOC": {"lengths_scaled_by": 0.9962, "ballistic_conductance_along": {"[11-1]": {"in_quanta_of_2e2_over_h_per_nm_of_width": 3.77, "per_area_of_the_cross_section_per_fOhm_m2": 0.721, "the_bulk's_per_fOhm_m2": 0.757, "over_the_bulk's": 0.952, "quanta_with_the_chemical_potential_shifted_by_eV": {"-0.2": 3.95, "-0.1": 4.31, "+0.1": 4.87, "+0.2": 5.28}, "conductivity_over_the_bulk's_if_all_states_had_one_lifetime": 0.597}, "[1-10]": {"in_quanta_of_2e2_over_h_per_nm_of_width": 2.57, "per_area_of_the_cross_section_per_fOhm_m2": 0.491, "the_bulk's_per_fOhm_m2": 0.515, "over_the_bulk's": 0.953, "quanta_with_the_chemical_potential_shifted_by_eV": {"-0.2": 2.74, "-0.1": 2.75, "+0.1": 2.96, "+0.2": 2.95}, "conductivity_over_the_bulk's_if_all_states_had_one_lifetime": 0.493}}, "density_of_states_at_the_chemical_potential_per_eV_and_atom_of_the_conductor": 0.429, "the_bulk's_density_of_states": 0.263}}, "agreement_on_the_conductance_per_area": {"[11-1]": {"range_across_methods_as_percent_of_their_mean": 41, "it_is": "above the bulk's in some methods, and below it in others"}, "[1-10]": {"range_across_methods_as_percent_of_their_mean": 29, "it_is": "above the bulk's in some methods, and below it in others"}}, "inside_the_film": {"about": "In r²SCAN. The shares of the conductance along [11-1] weigh each state by its projections on the atoms' spheres, which favour d orbitals.", "layers": 2, "spacings_of_the_top_layers_in_the_bulk_and_here_A": [[2.037, 1.953]], "percent_of_the_conductance_by_layer_from_the_top": [["Pt2Si", 50.0], ["Pt2Si", 50.0]]}, "structure_in_r²SCAN": {"repeat_A": [[4.0832, 0.0, 0.0], [0.0, 5.5815, 0.0]], "currents'_directions": {"[11-1]": [1.0, 0.0, 0.0], "[1-10]": [0.0, 1.0, 0.0]}, "atoms_A": [["Pt", 0.067, 4.154, 7.518], ["Pt", 0.067, 1.428, 7.518], ["Si", 2.109, 2.791, 7.535], ["Pt", 2.109, 1.363, 9.482], ["Pt", 2.109, 4.218, 9.482], ["Si", 0.067, 0.0, 9.465]]}, "run_times": ["r²SCAN relaxation of a bulk crystal, in VASP, 2 runs (3 atoms): 96 to 104 s each on 16 vCPUs (AMD EPYC, Intel Xeon).", "r²SCAN bands of a bulk crystal, in VASP (3 atoms): 668 s on 32 vCPUs (AMD EPYC).", "PBEsol relaxation of a bulk crystal, in VASP, 2 runs (3 atoms): 15 to 35 s each on 16 vCPUs (AMD EPYC).", "PBEsol bands of a bulk crystal, in VASP (3 atoms): 210 s on 32 vCPUs (AMD EPYC).", "RPBE relaxation of a bulk crystal, in VASP, 2 runs (3 atoms): 19 to 112 s each on 16 vCPUs (AMD EPYC, Intel Xeon).", "RPBE bands of a bulk crystal, in VASP (3 atoms): 232 s on 32 vCPUs (Intel Xeon).", "PBEsol bands with spin–orbit coupling of a bulk crystal, in VASP (3 atoms): 2,504 s on 32 vCPUs (AMD EPYC).", "PBEsol relaxation of a film, in VASP, 2 runs (6 atoms): 46 to 201 s each on 16 vCPUs (AMD EPYC).", "r²SCAN relaxation of a film, in VASP (6 atoms): 207 s on 16 vCPUs (AMD EPYC).", "r²SCAN single point of a film, in VASP, 2 runs (6 atoms): 209 to 210 s each on 16 vCPUs (Intel Xeon).", "r²SCAN bands of a film, in VASP (6 atoms): 1,483 s on 16 vCPUs (AMD EPYC).", "r²SCAN single point of a bulk crystal, in VASP (3 atoms): 472 s on 16 vCPUs (AMD EPYC).", "PBEsol bands of a film, in VASP (6 atoms): 363 s on 16 vCPUs (AMD EPYC).", "PBEsol single point of a bulk crystal, in VASP (3 atoms): 155 s on 16 vCPUs (AMD EPYC).", "RPBE bands of a film, in VASP (6 atoms): 493 s on 16 vCPUs (Intel Xeon).", "RPBE single point of a bulk crystal, in VASP (3 atoms): 181 s on 16 vCPUs (AMD EPYC).", "PBEsol bands with spin–orbit coupling of a film, in VASP (6 atoms): 1,607 s on 16 vCPUs (AMD EPYC)."]}